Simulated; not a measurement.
{"material": "A free film of polar orthorhombic (Pca2₁) Hf0.5Zr0.5O2 with (101) faces, 6 layers of cations thick, at its crystal's own lattice, bare", "series": ["A free film of polar orthorhombic (Pca2₁) Hf0.5Zr0.5O2 with (101) faces, at its crystal's own lattice, bare. What changes is the thickness.", "A free film of a compound in the phase polar orthorhombic (Pca2₁) with (101) faces, 6 layers of cations thick, at its crystal's own lattice, bare. What changes is the compound.", "A free film of Hf0.5Zr0.5O2 with faces that come from the fluorite cube's {110}, 6 layers of cations thick, at its crystal's own lattice, bare. What changes is the phase and its face.", "A free film of polar orthorhombic (Pca2₁) Hf0.5Zr0.5O2 with (101) faces, 6 layers of cations thick, at its crystal's own lattice. What changes is what cancels the polarisation's bound charge."], "method": "Plane-wave PAW DFT in VASP 6.6.1, with static nuclei and a 600 eV cutoff, on a neutral periodic film of Zr6Hf6O24 with 14 Å of vacuum and a dipole correction. It was cut from the crystal's r²SCAN+rVV10 structure (indexed on a cell of 5.248, 5.039 and 5.061 Å at 90.0°, 90.2° and 90.0°), with a face of 5.039 × 7.304 Å at 90.0°. Hf and Zr fill alternate planes, which cross the film. Energies are on a 2×1 k-mesh that is shifted off Γ. Levels are on a 2×2 one with Γ, which can miss a band's edge, and so are HSE06's energies, as differences from r²SCAN+rVV10's. One-shot HSE06 is HSE06's energy and levels on r²SCAN+rVV10's orbitals, without self-consistency. There is no vibrational energy, substrate or electrode. The learned potential PET-MAD, with an electrostatic term of ours, relaxed 474 arrangements of a face on 1 cut between the layers of cations, with the inside held, and then 21 whole films. It also relaxed 15 starts made from the forms that like films take at another thickness or strain, in a smaller cell or in a like compound, or from its own with Hf and Zr exchanged. With steps from PET-MAD, r²SCAN+rVV10 relaxed 3 structures, and this is the lowest that keeps the phase. The others ended +0.04 and -0.30 eV from it. No larger cell was searched, and no other phase unless this film or a like one fell into it. Every atom was free, with no symmetry. The other functionals' values are single points on that structure and on its crystal's. By our own marks, a film keeps its phase if at most a twentieth of its middle layers' bonds break, as few are new, and as vectors they lie within 0.35 Å of the crystal's on average. A bond that moves by over 1.2 Å counts as broken.", "known_errors": ["r²SCAN+rVV10's bare surface energies, as means over Wulff shapes, against 17 measured on oxides, nearly all by calorimetry on powders: 28% off on average (our mark is 25%), and 7 are too large in size; the changes between them are 79% off (mark 50%), and 37 of 49 go the right way. This missed our marks. The measurements disagree too: monoclinic ZrO2 has 3.45 J/m² by its heat of solution (Radha et al., 2009), and 1.93 by that of adsorbing water (Drazin and Castro, 2015).", "r²SCAN+rVV10's shifts of the outer atoms, against 18 from diffraction on TiO2, Al2O3, MgO and ZnO: 64% off on average (our mark is 40%), and 12 are too large in size; 16 of 18 have the right sign. This missed our marks.", "The crystals' ionisation energies in HSE06, one-shot or self-consistent, against 9 from photoemission on oxides and GaN: 7% off on average (our mark is 10%), and 3 are too large in size; the changes between them are 71% off (mark 50%), and 24 of 27 go the right way. This missed our marks.", "A search with twice the effort, from another seed, found a lower form, by over 0.02 J/m², in 0 of 40 bare films that keep their phase. The largest gain was 0.00 J/m², or 0% of their mean surface energy.", "The records give the forms so found, but a film with no such start may have missed as much.", "In PBEsol, Quantum ESPRESSO's energies for each area differ from VASP's by 1.1% on average, in 82 of our bare films.", "On average over the 306 of our bare Hf0.5Zr0.5O2 films that had both, one-shot HSE06 differs from self-consistent HSE06 by 0.2% in the energy for each area, +0.05 eV (+0.6%) in the ionisation energy and +0.13 eV (+2.4%) in the gap."], "doubts": ["Some of these results are doubtful; see the notes after them."], "thickness_at_the_crystal's_density_nm": 1.09, "r²SCAN+rVV10_phase": "Of the 53 bonds that its middle has as cut, it has broken 2, and it has made 0 new. As vectors they lie 0.30 Å from the crystal's. The coordination there is 6.0. So it keeps its phase. It is only metastable, as another film that was found lies 0.30 eV a cell (25 meV per cation) lower in r²SCAN+rVV10, at the same lattice. Of the 53 bonds that that one's middle has as cut, it has broken 6, and it has made 4 new. As vectors they lie 0.58 Å from the crystal's. The coordination there is 6.5. So it has left its phase, as it was cut. Of the compound's crystals that we calculated, each turned and strained to fit, the nearest to its middle is polar orthorhombic (Pca2₁), with the atoms a root-mean-square 0.34 Å off, and the next is tetragonal (P4₂/nmc), at 0.34 Å. That is no close fit.", "energies": {"about": "The film's energy over that of its crystal, for the area of its two faces, so it's their mean.", "excess_energy_J_per_m2": {"r²SCAN+rVV10": 2.144, "r²SCAN": 1.864, "PBEsol": 1.797, "LDA": 2.099, "one-shot HSE06": 1.706, "HSE06": 1.702, "spread_as_percent_of_the_main_value": 21}, "the_compound's_usual_phase": "monoclinic (P2₁/c)", "the_film's_energy_over_that_phase's_crystal_meV_per_cation": {"r²SCAN+rVV10": 859.7, "r²SCAN": 768.2, "PBEsol": 743.1, "LDA": 847.0, "one-shot HSE06": 719.4, "HSE06": 718.2}, "its_own_crystal's_part_of_that_meV_per_cation": {"r²SCAN+rVV10": 38.7, "r²SCAN": 54.6, "PBEsol": 55.2, "LDA": 43.3, "one-shot HSE06": 66.1, "HSE06": 66.5}}, "r²SCAN+rVV10_stress": {"about": "The film's stress beyond its crystal's, as the mean of its two faces. It's positive where a face would shrink, and x is along the cell's first axis.", "excess_stress_N_per_m": {"xx": -0.75, "yy": 3.67, "xy": -0.42}}, "r²SCAN+rVV10_polarisation": {"the_crystal's_bound_charge_by_formal_charges": "0.87 e on each face of the cell (38 μC/cm²), positive on the bottom", "cations'_mean_shift_against_the_anions_along_x_y_and_the_normal_A": {"in_the_crystal": [0.0, -0.211, -0.197], "in_the_film's_middle": [0.048, -0.125, -0.041]}, "about_that_shift": "The film's is the crystal's, plus the mean change in each middle cation's offset from the centre of the 8 anions that are its nearest in the unstrained crystal.", "that_shift_in_the_middle_along_the_crystal's_as_percent_of_it": 41}, "levels_eV": {"the_top's_vacuum_over_the_bottom's": {"r²SCAN+rVV10": 0.9, "r²SCAN": 0.9, "PBEsol": 0.8, "LDA": 0.81, "HSE06": 0.98}, "about_the_edges": "Against the vacuum beside each face. The film's own edges are its last filled and first empty levels, wherever in the film they lie. The crystal's edges are those of the bulk, placed by the mean potential at the middle layers' cations, so they leave out surface states and confinement.", "the_film's_own_edges": {"r²SCAN+rVV10": {"top": {"ionisation_energy": 6.88, "electron_affinity": 3.18}, "bottom": {"ionisation_energy": 5.97, "electron_affinity": 2.27}, "gap": 3.7}, "one-shot HSE06": {"top": {"ionisation_energy": 7.65, "electron_affinity": 2.73}, "bottom": {"ionisation_energy": 6.74, "electron_affinity": 1.83}, "gap": 4.91}, "HSE06": {"top": {"ionisation_energy": 7.6, "electron_affinity": 2.85}, "bottom": {"ionisation_energy": 6.63, "electron_affinity": 1.87}, "gap": 4.76}}, "the_crystal's_edges": {"r²SCAN+rVV10": {"top": {"ionisation_energy": 7.46, "electron_affinity": 2.96}, "bottom": {"ionisation_energy": 6.55, "electron_affinity": 2.05}, "gap": 4.5}, "one-shot HSE06": {"top": {"ionisation_energy": 8.21, "electron_affinity": 2.48}, "bottom": {"ionisation_energy": 7.3, "electron_affinity": 1.58}, "gap": 5.72}, "HSE06": {"top": {"ionisation_energy": 8.22, "electron_affinity": 2.58}, "bottom": {"ionisation_energy": 7.24, "electron_affinity": 1.61}, "gap": 5.63}}}, "r²SCAN+rVV10_structure": {"about": "Coordinations are Hoppe's effective ones, with their weighted bond lengths. An anion's charge is Bader's, with its hydrogens'. A face's anions are those down to 1.2 Å under its outer layer of cations.", "space_group_within_0.05_A": "P1", "its_cut_leaves_two_like_faces": false, "the_crystal": {"coordination": 6.8, "bond_A": 2.139, "bader_charge_e": 2.67, "anions": ["4 O on 3 cations at 2.11 Å, -1.33 e", "4 O on 4 cations at 2.18 Å, -1.34 e"]}, "layers_of_cations_from_the_top": {"coordination": [4.7, 6.0, 6.0, 6.1, 5.8, 4.6], "bond_A": [2.058, 2.108, 2.11, 2.118, 2.089, 2.041], "bader_charge_e": [2.59, 2.65, 2.67, 2.68, 2.64, 2.58]}, "spacings_between_them_A": [1.623, 1.921, 1.984, 1.907, 1.721], "their_changes_from_the_crystal's_percent": [-10.7, 5.7, 9.1, 4.9, -5.3], "each_face's_anions_and_any_foreign_ones_inside": {"top": ["2 O on 2 cations at 1.99 Å, -1.23 e", "3 O on 3 cations at 2.13 Å, -1.31 e"], "bottom": ["2 O on 2 cations at 2.01 Å, -1.27 e", "2 O on 3 cations at 2.13 Å, -1.33 e"]}, "cell_A": [[5.039, 0.0, 0.0], [0.0, 7.304, 0.0], [0.0, 0.0, 25.1]], "fractional_positions": {"O": "0.8560 0.4953 0.7217; 0.5339 0.9652 0.6934; 0.0278 0.1052 0.6882; 0.4407 0.5153 0.6730; 0.0342 0.7389 0.6384; 0.9230 0.3676 0.6133; 0.4570 0.2291 0.6130; 0.5129 0.7743 0.6040; 0.9618 0.0124 0.5702; 0.5302 0.4894 0.5366; 0.0524 0.6166 0.5321; 0.5152 0.0486 0.5218; 0.0627 0.2722 0.4934; 0.4811 0.7624 0.4680; 0.9575 0.8885 0.4622; 0.5012 0.3028 0.4419; 0.9481 0.5312 0.4161; 0.5098 0.0005 0.3836; 0.0234 0.1460 0.3809; 0.4658 0.5859 0.3790; 0.0138 0.8105 0.3419; 0.4198 0.2884 0.3125; 0.9046 0.4565 0.3083; 0.3898 0.8168 0.2783", "Zr": "0.7276 0.2774 0.6833; 0.2648 0.5165 0.6025; 0.7453 0.7962 0.5361; 0.2765 0.0605 0.4578; 0.7245 0.3266 0.3707; 0.2452 0.5849 0.3121", "Hf": "0.7074 0.7180 0.6816; 0.2456 0.9935 0.6330; 0.7566 0.2522 0.5464; 0.2674 0.5169 0.4666; 0.7568 0.7756 0.4017; 0.2656 0.0297 0.3232"}}, "notes_on_the_results": {"doubts": ["By formal charges, the crystal's polarisation and any moved ions leave over 11 μC/cm² on each face. So its energy and stress include those of the field and the changed polarisation throughout it, and aren't its faces' own.", "No barrier towards the lower film was calculated, so this one may only rest on a shoulder on the way there."]}, "run_times": ["a crystal's r²SCAN+rVV10 relaxation in VASP, with steps from PET-MAD, 5 runs (12 to 24 atoms): 246 to 776 s each on 16 vCPUs (AMD EPYC, Intel Xeon).", "a search of the faces with the learned potential PET-MAD, 2 runs (36 atoms): 165 to 459 s each on 16 vCPUs (AMD EPYC, Intel Xeon).", "a film's r²SCAN+rVV10 relaxation in VASP, with steps from PET-MAD, 3 runs (36 atoms): 453 to 961 s each on 16 vCPUs (AMD EPYC).", "relaxations with the learned potential PET-MAD, 3 runs (36 atoms): 61 to 76 s each on 8 vCPUs (AMD EPYC, Intel Xeon).", "a film's single points in VASP, in r²SCAN+rVV10, r²SCAN, PBEsol and the LDA, with Bader's charges by critic2 (36 atoms): 392 s on 16 vCPUs (AMD EPYC).", "a film's one-shot HSE06 single point in VASP, after one in r²SCAN+rVV10 (36 atoms): 466 s on 16 vCPUs (AMD EPYC).", "a film's HSE06 single point in VASP, after one in r²SCAN+rVV10 (36 atoms): 2,157 s on 32 vCPUs (Intel Xeon).", "a crystal's single points in VASP, in r²SCAN+rVV10, r²SCAN, PBEsol and the LDA, with Bader's charges by critic2 (12 atoms): 143 s on 8 vCPUs (Intel Xeon).", "a crystal's one-shot HSE06 single point in VASP, after one in r²SCAN+rVV10, 3 runs (12 atoms): 174 to 288 s each on 8 vCPUs (AMD EPYC).", "a crystal's HSE06 single point in VASP, after one in r²SCAN+rVV10, 3 runs (12 atoms): 929 to 1,161 s each on 32 vCPUs (AMD EPYC).", "a crystal's single points in VASP, in r²SCAN+rVV10, r²SCAN, PBEsol and the LDA, with Bader's charges by critic2, 2 runs (12 atoms): 169 to 322 s each on 16 vCPUs (AMD EPYC)."]}